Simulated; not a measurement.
{"formula": "RbCrCl3", "space_group": "C2/c", "property": "magnetic ground state among collinear orders", "method": {"name": "r²SCAN+U+rVV10 (U = 1 eV on Cr)", "program": "dft", "known_error": "On oxides and halides with a U in our tests, it told rightly whether a magnet has a net moment or is an antiferromagnet in 158 of 184, missed measured ordered moments by 0.3 μB on average, and gave an order to 10 of 11 that really have none. Its competing phases and elements may have used any of our builds. Put on one zero, their energies agreed within 0.13 meV per atom in nine of ten, but about one magnetic run in fifty ended in another state."}, "notes": ["The moments are spins alone, and a site's is that within a sphere whose radius is about 0.4 of its atom's shortest bond.", "A label such as Cr2 counts that element's sites, in the structure's order.", "In our tests on five chlorides and bromides, the gap in r²SCAN with a U was up to 1.5 eV too narrow."], "caution": "Some of these results are doubtful; see the notes after them.", "structure": {"cell": {"a": 12.09, "b": 6.942, "c": 12.392, "beta": 93.18}, "sites": [["Rb", "8f", 0.166, 0.4816, 0.3712], ["Cr", "4a", 0, 0, 0], ["Cr", "4e", 0, 0.9653, 0.25], ["Cl", "8f", 0.0789, 0.2136, 0.1399], ["Cl", "8f", 0.0841, 0.2738, 0.6427], ["Cl", "8f", 0.1674, 0.0144, 0.9073]], "relaxed_in": "r²SCAN+U+rVV10 (U = 1 eV on Cr)", "starting_structure": "a calculated one from the Materials Project"}, "values": {"magnetic_order": "ferrimagnetic", "kind_of_order_is_decided_in_this_method": true, "net_moment_μB_per_formula_unit": 0.0, "site_moments_μB": {"Cr2": 3.41, "Cr1": -3.41, "Cl2": -0.03, "Cl3": 0.03}, "list_of_orders": [{"order": "the ground state's order (spins opposed in all of the Cr1–Cr2 pairs at 3.17 Å, none of the Cr1–Cr1 pairs at 6.31 Å and none of the Cr2–Cr2 pairs at 6.94 Å)", "energy_meV_per_magnetic_atom": -35}, {"order": "spins opposed in all of the Cr1–Cr2 pairs at 3.17 Å, none of the Cr1–Cr1 pairs at 6.31 Å and 2/3 of the Cr2–Cr2 pairs at 6.94 Å", "energy_meV_per_magnetic_atom": -35}, {"order": "spins opposed in half of the Cr1–Cr2 pairs at 3.17 Å, all of the Cr1–Cr1 pairs at 6.31 Å and none of the Cr2–Cr2 pairs at 6.94 Å", "energy_meV_per_magnetic_atom": -18.3}, {"order": "parallel spins", "energy_meV_per_magnetic_atom": 0}]}, "ground_state": {"method": "r²SCAN+U+rVV10", "program": "dft", "energy_above_hull_meV_per_atom": 0}, "notes_on_the_results": {"notes": ["By their coarse meshes of k-points, the list's energies can be several meV off.", "The crystal's relaxation began in space group C2 with 20 atoms in the primitive cell, and ended within 0.03 Å of the higher symmetry of space group C2/c.", "Its opposed Cr moments are equal, as in an antiferromagnet, and it counts as ferrimagnetic only because no symmetry relates their sites. Spins are opposed in all of the Cr1–Cr2 pairs at 3.11 Å.", "This is the lowest state found from ten collinear starts. The list's distances and energies, per Cr, are from rougher runs with fewer k-points, on the structure relaxed from parallel spins. With the two compared states relaxed and with the full k-points, this state lies 39 meV per Cr below parallel spins. The list leaves out further states, from −18.3 up.", "The electrons with a U may settle in several states, and this is the lowest that a search found in this cell."]}}